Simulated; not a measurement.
{"material": "amorphous Ta₀.₉Sn₀.₁O₂.₄₅ on GaN", "family": "amorphous insulators on GaN and silicon carbide", "design": {"channel": "GaN", "host": "Ta", "guest": "Sn", "share": 0.1, "nitrogen": 0}, "what": "one periodic stack of amorphous Ta₀.₉Sn₀.₁O₂.₄₅ and GaN(0001), with two interfaces", "formula": "Ga120Sn3Ta28H18N120O85", "method": "Quenched from the melt with the learned potential PET-MAD, and partly relaxed in r²SCAN with the channel's inner planes held. The barriers use this stack's line-up, HSE06 edges for the channel, and dielectric-dependent PBE0 edges for the vibrating glass. The channel is two mirrored halves, whose backs are capped with hydrogen and face each other across a gap.", "check_against_measurements": {"summary": "Barriers for holes were compared with 18 photoemission values from three groups, mostly of simple oxides on GaN. A change of insulator within one group's values was 0.63 eV off, against 1.03 eV for predicting no change, but among the metal oxides alone it was hardly better than predicting no change. Barriers for electrons failed the same check (1.6 eV off, no better than no change), and oxynitrides, the interface's own dipole and the other properties are unchecked.", "properties": {"barrier for holes": {"bar": "missed, with an error in a change of 0.63 eV, where 0.5 was allowed and predicting no change gives 1.03", "least_change_taken_as_resolved": "0.65 eV"}}, "failed": {"barrier for electrons": "an error in a change of 1.63 eV, against a bar of 0.50 and 1.60 for predicting no change"}}, "known_limit": "Against 12 measured cases on GaN and SiC, ten of this method's conduction edges were within about 0.8 eV, as often high as low. MgO's was about 3 eV too low, and that of an oxide of Al and Ti 1.5 eV too high. So a change in the barrier for electrons between insulators was no better than predicting none.", "caveats": ["By our own rule, a cell is partly crystallised if its cations' strongest Bragg peak is over half a perfect crystal's. Glassy ones have 0.15 to 0.4 of it, and some lie between.", "The hybrid's gaps of these glasses can miss those of real films by about 2 eV either way. Silica's is 9.9 eV against a measured 8.9 (Afanas'ev and Stesmans, 2000), and MgO's barriers on GaN are 2.3 eV for holes and 0.1 for electrons, against a measured 1.2 and 2.8 (Supardan and colleagues, 2019)."], "against_photoemission": "This very pair wasn't compared. In the check's Ta₂O₅ on GaN, the insulator's conduction edge over the channel's valence edge is 0.78 eV above one group's measured value, and the barrier for holes is 0.44 eV above one group's measured value. This design may miss by another amount.", "quench_ps": 13.8, "partly_crystallised": false, "strongest_bragg_peak_of_the_cations": 0.22, "barriers_ev": {"electrons": 1.022, "holes": 1.481}, "r2scan_gap_at_one_k_point_ev": 2.255, "largest_force_left_ev_angstrom": 0.088, "structure_from_learned_potential": {"lattice_angstrom": [[9.567, 5.524, 0.0], [-9.567, 5.524, 0.0], [0.0, 0.0, 47.019]], "sites_fractional": [["Ga", 0.9994, 0.4985, 0.5943], ["Ga", 0.1682, 0.8329, 0.5975], ["Ga", 0.9996, 0.9998, 0.5954], ["Ga", 0.1701, 0.3371, 0.5958], ["Ga", 0.3334, 0.6673, 0.5967], ["Ga", 0.3314, 0.168, 0.5963], ["Ga", 0.497, 0.5025, 0.5971], ["Ga", 0.666, 0.8342, 0.5985], ["Ga", 0.5039, 0.0039, 0.5985], ["Ga", 0.6628, 0.3376, 0.5985], ["Ga", 0.8325, 0.6663, 0.5983], ["Ga", 0.8357, 0.1696, 0.5951], ["N", 0.1671, 0.6676, 0.5827], ["N", 0.3339, 0.0005, 0.5845], ["N", 0.1656, 0.1675, 0.5825], ["N", 0.3327, 0.5015, 0.5821], ["N", 0.5002, 0.8354, 0.5836], ["N", 0.4973, 0.3352, 0.5827], ["N", 0.6677, 0.668, 0.5845], ["N", 0.8325, 0.9998, 0.5827], ["N", 0.6693, 0.1735, 0.5838], ["N", 0.831, 0.5002, 0.5833], ["N", 0.0003, 0.8329, 0.5839], ["N", 0.0023, 0.3342, 0.5823], ["Ga", 0.1675, 0.6672, 0.5415], ["Ga", 0.3337, 0.9999, 0.5423], ["Ga", 0.1669, 0.167, 0.5413], ["Ga", 0.3335, 0.5003, 0.5413], ["Ga", 0.5004, 0.8339, 0.5422], ["Ga", 0.5, 0.3339, 0.5418], ["Ga", 0.6669, 0.667, 0.5424], ["Ga", 0.8327, 0.9993, 0.5415], ["Ga", 0.6666, 0.168, 0.5421], ["Ga", 0.8319, 0.4997, 0.5419], ["Ga", 1.0, 0.8327, 0.542], ["Ga", 0.0005, 0.3332, 0.541], ["N", 0.0, 0.5, 0.5279], ["N", 0.1667, 0.8333, 0.5279], ["N", 0.0, 0.0, 0.5279], ["N", 0.1667, 0.3333, 0.5279], ["N", 0.3333, 0.6667, 0.5279], ["N", 0.3333, 0.1667, 0.5279], ["N", 0.5, 0.5, 0.5279], ["N", 0.6667, 0.8333, 0.5279], ["N", 0.5, 0.0, 0.5279], ["N", 0.6667, 0.3333, 0.5279], ["N", 0.8333, 0.6667, 0.5279], ["N", 0.8333, 0.1667, 0.5279], ["Ga", 0.0, 0.5, 0.4863], ["Ga", 0.1667, 0.8333, 0.4863], ["Ga", 0.0, 0.0, 0.4863], ["Ga", 0.1667, 0.3333, 0.4863], ["Ga", 0.3333, 0.6667, 0.4863], ["Ga", 0.3333, 0.1667, 0.4863], ["Ga", 0.5, 0.5, 0.4863], ["Ga", 0.6667, 0.8333, 0.4863], ["Ga", 0.5, 0.0, 0.4863], ["Ga", 0.6667, 0.3333, 0.4863], ["Ga", 0.8333, 0.6667, 0.4863], ["Ga", 0.8333, 0.1667, 0.4863], ["N", 0.1667, 0.6667, 0.4726], ["N", 0.3333, 1.0, 0.4726], ["N", 0.1667, 0.1667, 0.4726], ["N", 0.3333, 0.5, 0.4726], ["N", 0.5, 0.8333, 0.4726], ["N", 0.5, 0.3333, 0.4726], ["N", 0.6667, 0.6667, 0.4726], ["N", 0.8333, 1.0, 0.4726], ["N", 0.6667, 0.1667, 0.4726], ["N", 0.8333, 0.5, 0.4726], ["N", 0.0, 0.8333, 0.4726], ["N", 1.0, 0.3333, 0.4726], ["Ga", 0.1667, 0.6667, 0.431], ["Ga", 0.3333, 1.0, 0.431], ["Ga", 0.1667, 0.1667, 0.431], ["Ga", 0.3333, 0.5, 0.431], ["Ga", 0.5, 0.8333, 0.431], ["Ga", 0.5, 0.3333, 0.431], ["Ga", 0.6667, 0.6667, 0.431], ["Ga", 0.8333, 1.0, 0.431], ["Ga", 0.6667, 0.1667, 0.431], ["Ga", 0.8333, 0.5, 0.431], ["Ga", 0.0, 0.8333, 0.431], ["Ga", 1.0, 0.3333, 0.431], ["N", 0.0, 0.5, 0.4174], ["N", 0.1667, 0.8333, 0.4174], ["N", 0.0, 0.0, 0.4174], ["N", 0.1667, 0.3333, 0.4174], ["N", 0.3333, 0.6667, 0.4174], ["N", 0.3333, 0.1667, 0.4174], ["N", 0.5, 0.5, 0.4174], ["N", 0.6667, 0.8333, 0.4174], ["N", 0.5, 0.0, 0.4174], ["N", 0.6667, 0.3333, 0.4174], ["N", 0.8333, 0.6667, 0.4174], ["N", 0.8333, 0.1667, 0.4174], ["Ga", 0.0, 0.5, 0.3758], ["Ga", 0.1667, 0.8333, 0.3758], ["Ga", 0.0, 0.0, 0.3758], ["Ga", 0.1667, 0.3333, 0.3758], ["Ga", 0.3333, 0.6667, 0.3758], ["Ga", 0.3333, 0.1667, 0.3758], ["Ga", 0.5, 0.5, 0.3758], ["Ga", 0.6667, 0.8333, 0.3758], ["Ga", 0.5, 0.0, 0.3758], ["Ga", 0.6667, 0.3333, 0.3758], ["Ga", 0.8333, 0.6667, 0.3758], ["Ga", 0.8333, 0.1667, 0.3758], ["N", 0.1667, 0.6667, 0.3622], ["N", 0.3333, 1.0, 0.3622], ["N", 0.1667, 0.1667, 0.3622], ["N", 0.3333, 0.5, 0.3622], ["N", 0.5, 0.8333, 0.3622], ["N", 0.5, 0.3333, 0.3622], ["N", 0.6667, 0.6667, 0.3622], ["N", 0.8333, 1.0, 0.3622], ["N", 0.6667, 0.1667, 0.3622], ["N", 0.8333, 0.5, 0.3622], ["N", 0.0, 0.8333, 0.3622], ["N", 1.0, 0.3333, 0.3622], ["H", 0.3333, 1.0, 0.3405], ["H", 0.1667, 0.1667, 0.3405], ["H", 0.3333, 0.5, 0.3405], ["H", 0.5, 0.8333, 0.3405], ["H", 0.6667, 0.6667, 0.3405], ["H", 0.6667, 0.1667, 0.3405], ["H", 0.8333, 0.5, 0.3405], ["H", 0.0, 0.8333, 0.3405], ["H", 1.0, 0.3333, 0.3405], ["Ga", 0.9965, 0.506, 0.9995], ["Ga", 0.1653, 0.8369, 0.0005], ["Ga", 0.9975, 0.0056, 0.9991], ["Ga", 0.1645, 0.3383, 0.0014], ["Ga", 0.3277, 0.6679, 0.9998], ["Ga", 0.3292, 0.166, 0.0003], ["Ga", 0.4936, 0.5022, 0.0002], ["Ga", 0.6643, 0.8354, 0.002], ["Ga", 0.4942, 0.0011, 0.0004], ["Ga", 0.6637, 0.335, 0.0009], ["Ga", 0.8267, 0.6661, 0.9996], ["Ga", 0.8308, 0.1721, 0.0015], ["N", 0.1628, 0.6692, 0.014], ["N", 0.3291, 0.0012, 0.0151], ["N", 0.1637, 0.1699, 0.0137], ["N", 0.3299, 0.5035, 0.0143], ["N", 0.4955, 0.8338, 0.0132], ["N", 0.4958, 0.3357, 0.013], ["N", 0.662, 0.6662, 0.0144], ["N", 0.8314, 0.0041, 0.0139], ["N", 0.6623, 0.1669, 0.0139], ["N", 0.8309, 0.5033, 0.0141], ["N", 0.995, 0.8363, 0.0119], ["N", 0.9984, 0.3406, 0.014], ["Ga", 0.1661, 0.6667, 0.0551], ["Ga", 0.3328, 0.0, 0.0557], ["Ga", 0.1664, 0.1668, 0.0551], ["Ga", 0.3333, 0.5008, 0.0554], ["Ga", 0.4989, 0.8332, 0.055], ["Ga", 0.4994, 0.3337, 0.0549], ["Ga", 0.6662, 0.666, 0.0554], ["Ga", 0.8337, 0.0006, 0.0553], ["Ga", 0.6659, 0.1664, 0.0553], ["Ga", 0.8337, 0.5007, 0.0552], ["Ga", 0.9993, 0.8337, 0.0545], ["Ga", 0.0002, 0.335, 0.0553], ["N", 0.0, 0.5, 0.0688], ["N", 0.1667, 0.8333, 0.0688], ["N", 0.0, 0.0, 0.0688], ["N", 0.1667, 0.3333, 0.0688], ["N", 0.3333, 0.6667, 0.0688], ["N", 0.3333, 0.1667, 0.0688], ["N", 0.5, 0.5, 0.0688], ["N", 0.6667, 0.8333, 0.0688], ["N", 0.5, 0.0, 0.0688], ["N", 0.6667, 0.3333, 0.0688], ["N", 0.8333, 0.6667, 0.0688], ["N", 0.8333, 0.1667, 0.0688], ["Ga", 0.0, 0.5, 0.1105], ["Ga", 0.1667, 0.8333, 0.1105], ["Ga", 0.0, 0.0, 0.1105], ["Ga", 0.1667, 0.3333, 0.1105], ["Ga", 0.3333, 0.6667, 0.1105], ["Ga", 0.3333, 0.1667, 0.1105], ["Ga", 0.5, 0.5, 0.1105], ["Ga", 0.6667, 0.8333, 0.1105], ["Ga", 0.5, 0.0, 0.1105], ["Ga", 0.6667, 0.3333, 0.1105], ["Ga", 0.8333, 0.6667, 0.1105], ["Ga", 0.8333, 0.1667, 0.1105], ["N", 0.1667, 0.6667, 0.1241], ["N", 0.3333, 1.0, 0.1241], ["N", 0.1667, 0.1667, 0.1241], ["N", 0.3333, 0.5, 0.1241], ["N", 0.5, 0.8333, 0.1241], ["N", 0.5, 0.3333, 0.1241], ["N", 0.6667, 0.6667, 0.1241], ["N", 0.8333, 1.0, 0.1241], ["N", 0.6667, 0.1667, 0.1241], ["N", 0.8333, 0.5, 0.1241], ["N", 0.0, 0.8333, 0.1241], ["N", 1.0, 0.3333, 0.1241], ["Ga", 0.1667, 0.6667, 0.1657], ["Ga", 0.3333, 1.0, 0.1657], ["Ga", 0.1667, 0.1667, 0.1657], ["Ga", 0.3333, 0.5, 0.1657], ["Ga", 0.5, 0.8333, 0.1657], ["Ga", 0.5, 0.3333, 0.1657], ["Ga", 0.6667, 0.6667, 0.1657], ["Ga", 0.8333, 1.0, 0.1657], ["Ga", 0.6667, 0.1667, 0.1657], ["Ga", 0.8333, 0.5, 0.1657], ["Ga", 0.0, 0.8333, 0.1657], ["Ga", 1.0, 0.3333, 0.1657], ["N", 0.0, 0.5, 0.1793], ["N", 0.1667, 0.8333, 0.1793], ["N", 0.0, 0.0, 0.1793], ["N", 0.1667, 0.3333, 0.1793], ["N", 0.3333, 0.6667, 0.1793], ["N", 0.3333, 0.1667, 0.1793], ["N", 0.5, 0.5, 0.1793], ["N", 0.6667, 0.8333, 0.1793], ["N", 0.5, 0.0, 0.1793], ["N", 0.6667, 0.3333, 0.1793], ["N", 0.8333, 0.6667, 0.1793], ["N", 0.8333, 0.1667, 0.1793], ["Ga", 0.0, 0.5, 0.2209], ["Ga", 0.1667, 0.8333, 0.2209], ["Ga", 0.0, 0.0, 0.2209], ["Ga", 0.1667, 0.3333, 0.2209], ["Ga", 0.3333, 0.6667, 0.2209], ["Ga", 0.3333, 0.1667, 0.2209], ["Ga", 0.5, 0.5, 0.2209], ["Ga", 0.6667, 0.8333, 0.2209], ["Ga", 0.5, 0.0, 0.2209], ["Ga", 0.6667, 0.3333, 0.2209], ["Ga", 0.8333, 0.6667, 0.2209], ["Ga", 0.8333, 0.1667, 0.2209], ["N", 0.1667, 0.6667, 0.2346], ["N", 0.3333, 1.0, 0.2346], ["N", 0.1667, 0.1667, 0.2346], ["N", 0.3333, 0.5, 0.2346], ["N", 0.5, 0.8333, 0.2346], ["N", 0.5, 0.3333, 0.2346], ["N", 0.6667, 0.6667, 0.2346], ["N", 0.8333, 1.0, 0.2346], ["N", 0.6667, 0.1667, 0.2346], ["N", 0.8333, 0.5, 0.2346], ["N", 0.0, 0.8333, 0.2346], ["N", 1.0, 0.3333, 0.2346], ["H", 0.3333, 1.0, 0.2563], ["H", 0.1667, 0.1667, 0.2563], ["H", 0.3333, 0.5, 0.2563], ["H", 0.5, 0.8333, 0.2563], ["H", 0.6667, 0.6667, 0.2563], ["H", 0.6667, 0.1667, 0.2563], ["H", 0.8333, 0.5, 0.2563], ["H", 0.0, 0.8333, 0.2563], ["H", 1.0, 0.3333, 0.2563], ["Ta", 0.3239, 0.7613, 0.8312], ["Ta", 0.2698, 0.3445, 0.7559], ["O", 0.3171, 0.1363, 0.9623], ["Ta", 0.472, 0.1779, 0.7285], ["O", 0.406, 0.9936, 0.8489], ["O", 0.4017, 0.3079, 0.8622], ["O", 0.3044, 0.1772, 0.8153], ["O", 0.8724, 0.0975, 0.907], ["O", 0.8387, 0.9691, 0.7384], ["O", 0.9972, 0.4741, 0.8533], ["O", 0.0144, 0.0206, 0.6353], ["O", 0.1699, 0.4779, 0.6842], ["O", 0.255, 0.7134, 0.7241], ["O", 0.4014, 0.9851, 0.7215], ["O", 0.1343, 0.2968, 0.9119], ["O", 0.5966, 0.9722, 0.6939], ["Ta", 0.9865, 0.1796, 0.9402], ["O", 0.8555, 0.081, 0.6825], ["O", 0.4827, 0.2298, 0.6888], ["O", 0.4913, 0.1117, 0.9115], ["Sn", 0.3819, 0.0505, 0.8048], ["O", 0.5621, 0.5933, 0.8693], ["O", 0.5721, 0.9323, 0.8912], ["O", 0.7643, 0.8931, 0.8597], ["Ta", 0.5871, 0.7692, 0.8829], ["O", 0.2033, 0.5554, 0.9129], ["O", 0.9908, 0.4956, 0.6338], ["O", 0.459, 0.7432, 0.8507], ["O", 0.6677, 0.7038, 0.7751], ["O", 0.7387, 0.7854, 0.9086], ["Ta", 0.878, 0.0776, 0.8672], ["O", 0.3936, 0.8782, 0.7998], ["Ta", 0.7528, 0.1559, 0.8116], ["O", 0.4672, 0.4932, 0.6358], ["Ta", 0.2408, 0.2328, 0.8877], ["O", 0.9956, 0.6311, 0.9085], ["O", 0.1802, 0.8341, 0.9614], ["O", 0.5763, 0.4592, 0.826], ["O", 0.6765, 0.8215, 0.9634], ["O", 0.3284, 0.6411, 0.635], ["Ta", 0.4677, 0.3255, 0.6566], ["O", 0.6721, 0.5008, 0.9136], ["O", 0.8959, 0.3534, 0.7983], ["O", 0.2744, 0.8407, 0.9145], ["O", 0.4662, 0.9967, 0.9623], ["O", 0.0634, 0.11, 0.8683], ["O", 0.7294, 0.129, 0.8561], ["Sn", 0.0825, 0.3988, 0.8238], ["O", 0.3797, 0.2919, 0.7346], ["O", 0.2313, 0.4703, 0.7393], ["O", 0.1631, 0.9059, 0.8016], ["O", 0.2016, 0.3431, 0.796], ["O", 0.7876, 0.643, 0.9605], ["O", 0.4267, 0.1342, 0.7672], ["Ta", 0.55, 0.0855, 0.8755], ["O", 0.3946, 0.4144, 0.6826], ["O", 0.5987, 0.1761, 0.8121], ["Ta", 0.8251, 0.3361, 0.757], ["O", 0.6693, 0.2601, 0.7314], ["Ta", 0.9826, 0.8386, 0.8129], ["O", 0.3818, 0.395, 0.9107], ["O", 0.3277, 0.1859, 0.6355], ["O", 0.1642, 0.3461, 0.9616], ["O", 0.712, 0.425, 0.7712], ["O", 0.4741, 0.5269, 0.961], ["O", 0.6745, 0.844, 0.6371], ["O", 0.2318, 0.3805, 0.8482], ["O", 0.9807, 0.5113, 0.7481], ["O", 0.9869, 0.7984, 0.8511], ["O", 0.4409, 0.6954, 0.6914], ["O", 0.7964, 0.5501, 0.8617], ["O", 0.1577, 0.3284, 0.6361], ["Ta", 0.0211, 0.1658, 0.6544], ["O", 0.8246, 0.3431, 0.9133], ["Ta", 0.3491, 0.5445, 0.6657], ["O", 0.533, 0.0289, 0.6365], ["O", 0.6121, 0.2792, 0.8701], ["Ta", 0.6123, 0.4517, 0.8742], ["Ta", 0.9933, 0.629, 0.8675], ["O", 0.2869, 0.6395, 0.961], ["Ta", 0.4576, 0.846, 0.7172], ["O", 0.5572, 0.8508, 0.7498], ["Sn", 0.676, 0.003, 0.6553], ["Ta", 0.0029, 0.6446, 0.6529], ["Ta", 0.6531, 0.6774, 0.9405], ["Ta", 0.3577, 0.3576, 0.8225], ["O", 0.0985, 0.1807, 0.7485], ["O", 0.8975, 0.9309, 0.7955], ["O", 0.0111, 0.6028, 0.6921], ["Ta", 0.9591, 0.1385, 0.7192], ["O", 0.8565, 0.1633, 0.6348], ["O", 0.1538, 0.7987, 0.6369], ["O", 0.2453, 0.0964, 0.9078], ["O", 0.8514, 0.6559, 0.8019], ["O", 0.9399, 0.1929, 0.831], ["O", 0.1853, 0.7427, 0.857], ["Ta", 0.1646, 0.6794, 0.9351], ["Ta", 0.3442, 0.0163, 0.9379], ["O", 0.1025, 0.178, 0.6915], ["O", 0.9991, 0.0437, 0.96], ["Ta", 0.8095, 0.4627, 0.9349], ["O", 0.6889, 0.3477, 0.9628], ["O", 0.6797, 0.9592, 0.8061], ["Ta", 0.727, 0.8975, 0.7722], ["O", 0.7743, 0.1428, 0.7693], ["O", 0.9904, 0.5423, 0.9598], ["O", 0.4811, 0.6629, 0.9177], ["O", 0.4468, 0.4403, 0.783], ["O", 0.866, 0.2041, 0.963], ["Ta", 0.6584, 0.5354, 0.79], ["O", 0.9395, 0.2963, 0.7257], ["Ta", 0.3043, 0.4829, 0.9325], ["O", 0.6308, 0.3633, 0.6364], ["O", 0.2181, 0.5935, 0.8124], ["O", 0.8577, 0.6621, 0.6378], ["Ta", 0.1113, 0.5384, 0.717]]}, "structure_after_r2scan": {"lattice_angstrom": [[9.567, 5.524, 0.0], [-9.567, 5.524, 0.0], [0.0, 0.0, 47.019]], "sites_fractional": [["Ga", 0.0022, 0.4978, 0.594], ["Ga", 0.171, 0.8313, 0.5975], ["Ga", 0.0013, 0.9993, 0.5953], ["Ga", 0.1731, 0.3355, 0.5953], ["Ga", 0.3357, 0.6645, 0.597], ["Ga", 0.3344, 0.1654, 0.5958], ["Ga", 0.4998, 0.4991, 0.597], ["Ga", 0.6692, 0.8327, 0.5978], ["Ga", 0.5075, 0.0022, 0.5987], ["Ga", 0.6662, 0.3359, 0.5978], ["Ga", 0.8359, 0.6646, 0.5989], ["Ga", 0.8387, 0.1683, 0.595], ["N", 0.1704, 0.6664, 0.5827], ["N", 0.3372, 0.9983, 0.5844], ["N", 0.1686, 0.1661, 0.5825], ["N", 0.3361, 0.4999, 0.582], ["N", 0.5018, 0.833, 0.5838], ["N", 0.4998, 0.3328, 0.5825], ["N", 0.6704, 0.6654, 0.5846], ["N", 0.8351, 0.9992, 0.5823], ["N", 0.672, 0.1717, 0.5836], ["N", 0.834, 0.4996, 0.5832], ["N", 0.0029, 0.8322, 0.5842], ["N", 0.0053, 0.3332, 0.5822], ["Ga", 0.168, 0.6672, 0.5415], ["Ga", 0.3342, 0.9995, 0.5422], ["Ga", 0.1672, 0.1669, 0.5412], ["Ga", 0.334, 0.5003, 0.5412], ["Ga", 0.5002, 0.8335, 0.5423], ["Ga", 0.5002, 0.3337, 0.5416], ["Ga", 0.6674, 0.6666, 0.5424], ["Ga", 0.833, 0.9994, 0.5413], ["Ga", 0.6669, 0.1677, 0.542], ["Ga", 0.8324, 0.4999, 0.5418], ["Ga", 0.0001, 0.8325, 0.5421], ["Ga", 0.0008, 0.3331, 0.5409], ["N", 0.0, 0.5, 0.5279], ["N", 0.1667, 0.8333, 0.5279], ["N", 0.0, 0.0, 0.5279], ["N", 0.1667, 0.3333, 0.5279], ["N", 0.3333, 0.6667, 0.5279], ["N", 0.3333, 0.1667, 0.5279], ["N", 0.5, 0.5, 0.5279], ["N", 0.6667, 0.8333, 0.5279], ["N", 0.5, 0.0, 0.5279], ["N", 0.6667, 0.3333, 0.5279], ["N", 0.8333, 0.6667, 0.5279], ["N", 0.8333, 0.1667, 0.5279], ["Ga", 0.0, 0.5, 0.4863], ["Ga", 0.1667, 0.8333, 0.4863], ["Ga", 0.0, 0.0, 0.4863], ["Ga", 0.1667, 0.3333, 0.4863], ["Ga", 0.3333, 0.6667, 0.4863], ["Ga", 0.3333, 0.1667, 0.4863], ["Ga", 0.5, 0.5, 0.4863], ["Ga", 0.6667, 0.8333, 0.4863], ["Ga", 0.5, 0.0, 0.4863], ["Ga", 0.6667, 0.3333, 0.4863], ["Ga", 0.8333, 0.6667, 0.4863], ["Ga", 0.8333, 0.1667, 0.4863], ["N", 0.1667, 0.6667, 0.4726], ["N", 0.3333, 1.0, 0.4726], ["N", 0.1667, 0.1667, 0.4726], ["N", 0.3333, 0.5, 0.4726], ["N", 0.5, 0.8333, 0.4726], ["N", 0.5, 0.3333, 0.4726], ["N", 0.6667, 0.6667, 0.4726], ["N", 0.8333, 1.0, 0.4726], ["N", 0.6667, 0.1667, 0.4726], ["N", 0.8333, 0.5, 0.4726], ["N", 0.0, 0.8333, 0.4726], ["N", 1.0, 0.3333, 0.4726], ["Ga", 0.1667, 0.6667, 0.431], ["Ga", 0.3333, 1.0, 0.431], ["Ga", 0.1667, 0.1667, 0.431], ["Ga", 0.3333, 0.5, 0.431], ["Ga", 0.5, 0.8333, 0.431], ["Ga", 0.5, 0.3333, 0.431], ["Ga", 0.6667, 0.6667, 0.431], ["Ga", 0.8333, 1.0, 0.431], ["Ga", 0.6667, 0.1667, 0.431], ["Ga", 0.8333, 0.5, 0.431], ["Ga", 0.0, 0.8333, 0.431], ["Ga", 1.0, 0.3333, 0.431], ["N", 0.0, 0.5, 0.4174], ["N", 0.1667, 0.8333, 0.4174], ["N", 0.0, 0.0, 0.4174], ["N", 0.1667, 0.3333, 0.4174], ["N", 0.3333, 0.6667, 0.4174], ["N", 0.3333, 0.1667, 0.4174], ["N", 0.5, 0.5, 0.4174], ["N", 0.6667, 0.8333, 0.4174], ["N", 0.5, 0.0, 0.4174], ["N", 0.6667, 0.3333, 0.4174], ["N", 0.8333, 0.6667, 0.4174], ["N", 0.8333, 0.1667, 0.4174], ["Ga", 0.0, 0.5, 0.3758], ["Ga", 0.1667, 0.8333, 0.3758], ["Ga", 0.0, 0.0, 0.3758], ["Ga", 0.1667, 0.3333, 0.3758], ["Ga", 0.3333, 0.6667, 0.3758], ["Ga", 0.3333, 0.1667, 0.3758], ["Ga", 0.5, 0.5, 0.3758], ["Ga", 0.6667, 0.8333, 0.3758], ["Ga", 0.5, 0.0, 0.3758], ["Ga", 0.6667, 0.3333, 0.3758], ["Ga", 0.8333, 0.6667, 0.3758], ["Ga", 0.8333, 0.1667, 0.3758], ["N", 0.1667, 0.6667, 0.3622], ["N", 0.3333, 1.0, 0.3622], ["N", 0.1667, 0.1667, 0.3622], ["N", 0.3333, 0.5, 0.3622], ["N", 0.5, 0.8333, 0.3622], ["N", 0.5, 0.3333, 0.3622], ["N", 0.6667, 0.6667, 0.3622], ["N", 0.8333, 1.0, 0.3622], ["N", 0.6667, 0.1667, 0.3622], ["N", 0.8333, 0.5, 0.3622], ["N", 0.0, 0.8333, 0.3622], ["N", 1.0, 0.3333, 0.3622], ["H", 0.3333, 1.0, 0.3405], ["H", 0.1667, 0.1667, 0.3405], ["H", 0.3333, 0.5, 0.3405], ["H", 0.5, 0.8333, 0.3405], ["H", 0.6667, 0.6667, 0.3405], ["H", 0.6667, 0.1667, 0.3405], ["H", 0.8333, 0.5, 0.3405], ["H", 0.0, 0.8333, 0.3405], ["H", 1.0, 0.3333, 0.3405], ["Ga", 0.9984, 0.505, 0.0002], ["Ga", 0.1668, 0.8353, 0.9993], ["Ga", 0.998, 0.006, 0.9974], ["Ga", 0.1635, 0.3356, 0.0006], ["Ga", 0.3295, 0.6659, 0.9997], ["Ga", 0.3311, 0.1635, 0.9992], ["Ga", 0.4933, 0.4989, 0.0007], ["Ga", 0.6656, 0.8356, 0.0024], ["Ga", 0.4961, 0.9996, 0.0002], ["Ga", 0.6671, 0.3326, 0.0003], ["Ga", 0.8264, 0.6628, 0.9993], ["Ga", 0.8297, 0.1675, 0.0025], ["N", 0.1651, 0.6688, 0.0137], ["N", 0.3298, 0.9989, 0.0146], ["N", 0.1658, 0.1686, 0.0128], ["N", 0.3291, 0.5005, 0.0142], ["N", 0.496, 0.832, 0.0134], ["N", 0.4988, 0.3334, 0.0123], ["N", 0.6621, 0.6648, 0.0142], ["N", 0.8335, 0.001, 0.0144], ["N", 0.6619, 0.1648, 0.0144], ["N", 0.832, 0.5017, 0.0141], ["N", 0.9961, 0.8352, 0.0107], ["N", 0.9986, 0.3385, 0.0139], ["Ga", 0.1666, 0.6672, 0.0551], ["Ga", 0.3328, 0.9998, 0.0553], ["Ga", 0.1666, 0.1666, 0.0546], ["Ga", 0.3327, 0.5003, 0.0554], ["Ga", 0.4989, 0.8332, 0.0551], ["Ga", 0.4997, 0.333, 0.0546], ["Ga", 0.6663, 0.666, 0.0554], ["Ga", 0.8343, 0.0001, 0.0555], ["Ga", 0.6655, 0.1661, 0.0555], ["Ga", 0.8335, 0.5004, 0.0553], ["Ga", 0.9996, 0.834, 0.0539], ["Ga", 0.0004, 0.3348, 0.0553], ["N", 0.0, 0.5, 0.0688], ["N", 0.1667, 0.8333, 0.0688], ["N", 0.0, 0.0, 0.0688], ["N", 0.1667, 0.3333, 0.0688], ["N", 0.3333, 0.6667, 0.0688], ["N", 0.3333, 0.1667, 0.0688], ["N", 0.5, 0.5, 0.0688], ["N", 0.6667, 0.8333, 0.0688], ["N", 0.5, 0.0, 0.0688], ["N", 0.6667, 0.3333, 0.0688], ["N", 0.8333, 0.6667, 0.0688], ["N", 0.8333, 0.1667, 0.0688], ["Ga", 0.0, 0.5, 0.1105], ["Ga", 0.1667, 0.8333, 0.1105], ["Ga", 0.0, 0.0, 0.1105], ["Ga", 0.1667, 0.3333, 0.1105], ["Ga", 0.3333, 0.6667, 0.1105], ["Ga", 0.3333, 0.1667, 0.1105], ["Ga", 0.5, 0.5, 0.1105], ["Ga", 0.6667, 0.8333, 0.1105], ["Ga", 0.5, 0.0, 0.1105], ["Ga", 0.6667, 0.3333, 0.1105], ["Ga", 0.8333, 0.6667, 0.1105], ["Ga", 0.8333, 0.1667, 0.1105], ["N", 0.1667, 0.6667, 0.1241], ["N", 0.3333, 1.0, 0.1241], ["N", 0.1667, 0.1667, 0.1241], ["N", 0.3333, 0.5, 0.1241], ["N", 0.5, 0.8333, 0.1241], ["N", 0.5, 0.3333, 0.1241], ["N", 0.6667, 0.6667, 0.1241], ["N", 0.8333, 1.0, 0.1241], ["N", 0.6667, 0.1667, 0.1241], ["N", 0.8333, 0.5, 0.1241], ["N", 0.0, 0.8333, 0.1241], ["N", 1.0, 0.3333, 0.1241], ["Ga", 0.1667, 0.6667, 0.1657], ["Ga", 0.3333, 1.0, 0.1657], ["Ga", 0.1667, 0.1667, 0.1657], ["Ga", 0.3333, 0.5, 0.1657], ["Ga", 0.5, 0.8333, 0.1657], ["Ga", 0.5, 0.3333, 0.1657], ["Ga", 0.6667, 0.6667, 0.1657], ["Ga", 0.8333, 1.0, 0.1657], ["Ga", 0.6667, 0.1667, 0.1657], ["Ga", 0.8333, 0.5, 0.1657], ["Ga", 0.0, 0.8333, 0.1657], ["Ga", 1.0, 0.3333, 0.1657], ["N", 0.0, 0.5, 0.1793], ["N", 0.1667, 0.8333, 0.1793], ["N", 0.0, 0.0, 0.1793], ["N", 0.1667, 0.3333, 0.1793], ["N", 0.3333, 0.6667, 0.1793], ["N", 0.3333, 0.1667, 0.1793], ["N", 0.5, 0.5, 0.1793], ["N", 0.6667, 0.8333, 0.1793], ["N", 0.5, 0.0, 0.1793], ["N", 0.6667, 0.3333, 0.1793], ["N", 0.8333, 0.6667, 0.1793], ["N", 0.8333, 0.1667, 0.1793], ["Ga", 0.0, 0.5, 0.2209], ["Ga", 0.1667, 0.8333, 0.2209], ["Ga", 0.0, 0.0, 0.2209], ["Ga", 0.1667, 0.3333, 0.2209], ["Ga", 0.3333, 0.6667, 0.2209], ["Ga", 0.3333, 0.1667, 0.2209], ["Ga", 0.5, 0.5, 0.2209], ["Ga", 0.6667, 0.8333, 0.2209], ["Ga", 0.5, 0.0, 0.2209], ["Ga", 0.6667, 0.3333, 0.2209], ["Ga", 0.8333, 0.6667, 0.2209], ["Ga", 0.8333, 0.1667, 0.2209], ["N", 0.1667, 0.6667, 0.2346], ["N", 0.3333, 1.0, 0.2346], ["N", 0.1667, 0.1667, 0.2346], ["N", 0.3333, 0.5, 0.2346], ["N", 0.5, 0.8333, 0.2346], ["N", 0.5, 0.3333, 0.2346], ["N", 0.6667, 0.6667, 0.2346], ["N", 0.8333, 1.0, 0.2346], ["N", 0.6667, 0.1667, 0.2346], ["N", 0.8333, 0.5, 0.2346], ["N", 0.0, 0.8333, 0.2346], ["N", 1.0, 0.3333, 0.2346], ["H", 0.3333, 1.0, 0.2563], ["H", 0.1667, 0.1667, 0.2563], ["H", 0.3333, 0.5, 0.2563], ["H", 0.5, 0.8333, 0.2563], ["H", 0.6667, 0.6667, 0.2563], ["H", 0.6667, 0.1667, 0.2563], ["H", 0.8333, 0.5, 0.2563], ["H", 0.0, 0.8333, 0.2563], ["H", 1.0, 0.3333, 0.2563], ["Ta", 0.3377, 0.7195, 0.829], ["Ta", 0.2795, 0.3156, 0.7554], ["O", 0.3315, 0.1338, 0.9611], ["Ta", 0.478, 0.1433, 0.7269], ["O", 0.4162, 0.9528, 0.846], ["O", 0.4179, 0.2825, 0.8627], ["O", 0.326, 0.1423, 0.8153], ["O", 0.8709, 0.07, 0.9058], ["O", 0.848, 0.9272, 0.7345], ["O", 0.0135, 0.4383, 0.853], ["O", 0.0165, 0.0255, 0.6348], ["O", 0.1538, 0.4335, 0.6838], ["O", 0.2574, 0.6822, 0.7268], ["O", 0.4044, 0.9539, 0.7171], ["O", 0.14, 0.2819, 0.9109], ["O", 0.599, 0.9265, 0.6925], ["Ta", 0.9753, 0.1787, 0.9384], ["O", 0.861, 0.0884, 0.683], ["O", 0.4997, 0.2144, 0.6881], ["O", 0.4999, 0.0842, 0.9088], ["Sn", 0.3918, 0.0084, 0.8026], ["O", 0.5887, 0.5586, 0.8699], ["O", 0.5792, 0.8933, 0.888], ["O", 0.7784, 0.8554, 0.8589], ["Ta", 0.6001, 0.7286, 0.8809], ["O", 0.2126, 0.546, 0.912], ["O", 0.9996, 0.495, 0.6334], ["O", 0.4725, 0.6971, 0.8479], ["O", 0.6802, 0.668, 0.7713], ["O", 0.7447, 0.7574, 0.9096], ["Ta", 0.8857, 0.0418, 0.867], ["O", 0.4, 0.8336, 0.7972], ["Ta", 0.7635, 0.1118, 0.8098], ["O", 0.4687, 0.4786, 0.6358], ["Ta", 0.2518, 0.219, 0.8875], ["O", 0.0028, 0.6028, 0.9068], ["O", 0.1895, 0.8323, 0.96], ["O", 0.5889, 0.4237, 0.8244], ["O", 0.6738, 0.8257, 0.9634], ["O", 0.3275, 0.6262, 0.6351], ["Ta", 0.4736, 0.3084, 0.6569], ["O", 0.7007, 0.4383, 0.9081], ["O", 0.9056, 0.3115, 0.7964], ["O", 0.2804, 0.8298, 0.9131], ["O", 0.477, 0.9929, 0.9617], ["O", 0.0727, 0.0833, 0.8694], ["O", 0.7345, 0.0857, 0.8531], ["Sn", 0.0935, 0.3588, 0.8238], ["O", 0.3855, 0.259, 0.7338], ["O", 0.2384, 0.4394, 0.7389], ["O", 0.1737, 0.8701, 0.7986], ["O", 0.2133, 0.3042, 0.7962], ["O", 0.7765, 0.6278, 0.9607], ["O", 0.4254, 0.0903, 0.7649], ["Ta", 0.5537, 0.0417, 0.8739], ["O", 0.3868, 0.3853, 0.6817], ["O", 0.61, 0.1324, 0.807], ["Ta", 0.8337, 0.2982, 0.7563], ["O", 0.6729, 0.2118, 0.7315], ["Ta", 0.9946, 0.8047, 0.8105], ["O", 0.3862, 0.3773, 0.9113], ["O", 0.3346, 0.1718, 0.6353], ["O", 0.1577, 0.3448, 0.9608], ["O", 0.7161, 0.3888, 0.7689], ["O", 0.4723, 0.5165, 0.9612], ["O", 0.6863, 0.845, 0.6361], ["O", 0.2436, 0.3435, 0.8482], ["O", 0.9758, 0.4815, 0.7468], ["O", 0.0026, 0.7635, 0.8487], ["O", 0.4248, 0.6555, 0.6908], ["O", 0.817, 0.5117, 0.8557], ["O", 0.1704, 0.3284, 0.6358], ["Ta", 0.027, 0.1683, 0.6553], ["O", 0.8937, 0.3185, 0.9204], ["Ta", 0.3357, 0.5104, 0.6636], ["O", 0.5424, 0.0258, 0.6367], ["O", 0.628, 0.2361, 0.8645], ["Ta", 0.6354, 0.4099, 0.87], ["Ta", 0.0097, 0.5972, 0.8658], ["O", 0.2967, 0.6386, 0.9604], ["Ta", 0.4579, 0.8093, 0.7163], ["O", 0.5662, 0.816, 0.7478], ["Sn", 0.6855, 0.0, 0.6554], ["Ta", 0.0119, 0.6409, 0.6535], ["Ta", 0.6506, 0.6759, 0.9431], ["Ta", 0.3724, 0.3207, 0.8219], ["O", 0.1049, 0.1533, 0.7482], ["O", 0.9078, 0.8941, 0.7926], ["O", 0.0283, 0.589, 0.6919], ["Ta", 0.9644, 0.1085, 0.7198], ["O", 0.8645, 0.1645, 0.6346], ["O", 0.1604, 0.7942, 0.6368], ["O", 0.2599, 0.0832, 0.9075], ["O", 0.8646, 0.623, 0.799], ["O", 0.9505, 0.1546, 0.8301], ["O", 0.2012, 0.7055, 0.8548], ["Ta", 0.1763, 0.672, 0.9346], ["Ta", 0.3529, 0.0079, 0.9371], ["O", 0.0983, 0.1404, 0.691], ["O", 0.003, 0.0498, 0.9586], ["Ta", 0.8357, 0.4325, 0.9339], ["O", 0.7121, 0.3373, 0.9626], ["O", 0.6872, 0.9166, 0.8037], ["Ta", 0.7381, 0.8622, 0.7689], ["O", 0.7971, 0.0997, 0.7667], ["O", 0.0009, 0.5447, 0.9602], ["O", 0.4862, 0.6409, 0.9159], ["O", 0.4565, 0.4089, 0.7827], ["O", 0.8495, 0.1747, 0.9645], ["Ta", 0.6701, 0.5028, 0.788], ["O", 0.954, 0.2748, 0.7265], ["Ta", 0.3047, 0.4652, 0.9317], ["O", 0.6373, 0.3577, 0.6358], ["O", 0.2269, 0.5514, 0.8105], ["O", 0.8657, 0.657, 0.6383], ["Ta", 0.1122, 0.51, 0.7172]]}, "definitions": "The barrier for holes is the channel's valence edge less the insulator's, and that for electrons is the insulator's conduction edge less the channel's. By our own rule, the glass's valence edge passes over one filled level for every 20 anions, which in oxides usually puts it 0.2 to 0.7 eV under the highest, and with nitrogen can put it further. Its conduction edge passes over up to as many empty levels that are spread over fewer than ten atoms.", "run_times": ["r²SCAN and HSE06 on the channel's crystal (4 atoms): 11 s on 16 vCPUs (Intel Xeon).", "melt, quench and vibrations of the glass with PET-MAD, 6 runs (100 atoms): 911 to 2,819 s each on 4 vCPUs (AMD EPYC, Intel Xeon).", "r²SCAN relaxation of the glass in the DFT code, 6 runs (100 atoms): 251 to 577 s each on 16 vCPUs (Intel Xeon).", "levels of the glass in the DFT code, once with HSE06 and twice with dielectric-dependent PBE0, 6 runs (100 atoms): 369 to 763 s each on 16 vCPUs (Intel Xeon).", "melt and quench of the insulator on the channel with PET-MAD, 10 runs (284 atoms): 1,287 to 4,388 s each on 16 vCPUs (AMD EPYC).", "r²SCAN relaxation of the stack in the DFT code, 10 runs (374 atoms): 562 to 1,865 s each on 16 vCPUs (Intel Xeon)."]}